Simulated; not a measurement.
{"formula": "C2H5N3OS", "space_group": "P2_1/c", "property": "band gap", "method": {"name": "HSE06, without phonons or spin–orbit coupling, but for the values that name the coupling", "program": "dft", "known_error": "In our tests on crystals of molecules or rare-gas atoms, HSE06's gap was 2 to 4.6 eV narrower than our G₀W₀'s and 3.8 narrower than one measured band gap, though 0.3 above one edge of absorption."}, "notes": ["HSE06's band edges were sought on its k-mesh, at points where the ground state's bands lie at or near their edges, and where its own levels pointed to a narrower gap. So a place that symmetry doesn't fix is usually taken from those bands, and is only rough.", "Coordinates of k are in the reciprocal axes of the conventional cell."], "structure": {"cell": {"a": 7.206, "b": 7.277, "c": 9.36, "beta": 98.34}, "sites": [["C", "4e", 0.0152, 0.2037, 0.3996], ["C", "4e", 0.4185, 0.7402, 0.7487], ["H", "4e", 0.115, 0.0129, 0.7126], ["H", "4e", 0.1311, 0.514, 0.8113], ["H", "4e", 0.1474, 0.5901, 0.5296], ["H", "4e", 0.382, 0.6317, 0.0502], ["H", "4e", 0.4426, 0.1956, 0.2297], ["O", "4e", 0.3614, 0.6281, 0.8304], ["N", "4e", 0.0084, 0.0483, 0.3258], ["N", "4e", 0.1467, 0.7202, 0.5734], ["N", "4e", 0.3182, 0.7012, 0.1242], ["S", "4e", 0.2225, 0.1916, 0.9617]], "relaxed_in": "r²SCAN+rVV10", "starting_structure": "a measured one from the Crystallography Open Database"}, "values": {"band_gap_eV": 4.87, "gap_type": "indirect", "valence_top_at": "zone-boundary point k = (0.5, 0.5, −0.5)", "conduction_bottom_at": "near k = (0.26, 0, −0.13)", "least_direct_gap_eV": 4.91, "least_direct_gap_at": "zone-boundary point k = (0.5, 0, 0)", "band_gap_with_spin_orbit_eV": 4.86}, "ground_state": {"method": "r²SCAN+rVV10", "program": "dft", "energy_above_hull_meV_per_atom": 169, "band_gap_eV": 3.95, "magnetic_order": "none"}, "notes_on_the_results": {"notes": ["The gap with spin–orbit coupling is HSE06's, less the 0.01 eV that the coupling takes from the gap in r²SCAN on this structure."]}, "run_times": {"this_property": ["HSE06 single point with band energies (48 atoms, 12 k-points, bands at 7 k-points): 27 s on 16 vCPUs (AMD EPYC).", "r²SCAN single point, 2 runs (48 atoms): 4 s (24 k-points) and 11 s (80 k-points) on 16 vCPUs (AMD EPYC).", "r²SCAN single point with band energies, 3 runs (48 atoms, 24 k-points): from 11 s (bands at 27 k-points) to 18 s (bands at 71 k-points) on 16 vCPUs (AMD EPYC), summing to 41 s.", "r²SCAN+SOC single point with band energies (48 atoms, 24 k-points, with a search for the band edges over many further k-points): 20 s on 16 vCPUs (AMD EPYC).", "Together these used 27 vCPU-minutes.", "Of these, the runs added for a study of the band edges with spin–orbit coupling (methods run: r²SCAN, r²SCAN+SOC) used 20 vCPU-minutes.", "A calculation may also rest on runs that weren't added for it."]}}